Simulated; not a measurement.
{"formula": "CuGa2AsS2", "space_group": "I-4m2", "property": "point defect", "of": {"defect": "S on As's site"}, "method": {"name": "HSE06 supercell at one k-point, with the atoms held where r²SCAN left them after a search in PBEsol, and corrected for its size", "program": "VASP 6.6.1, with our DFT code for the band gap and the permittivities, and pydefect 0.10.1 for the correction"}, "notes": ["Charges from +1 to −3 were calculated, in a supercell of 54 atoms whose images lie 11.5 Å apart. There, at one mean-value k-point, away from Γ, VASP relaxed 21 defect structures with PBEsol, and then, with r²SCAN, the best at each charge that the defect held. A relaxation stops, often at its first step in the second functional, once it is predicted to gain under 4 meV more in the first or 8 meV in the second, and that gain is counted. One that runs out of steps may have up to 50 meV left. The size correction (after Kumagai and Oba) uses a static permittivity of 9.9 to 11.4 by axis, from our DFT code's perturbation theory with r²SCAN. That functional gives this crystal a direct gap of only 0.40 eV, so the permittivity is a rough one, from a coarse k-mesh that avoids the points of high symmetry.", "Only the nearest neighbours are listed, so longer bonds may be left out.", "A shallow level's depth isn't the hybrid's own, since the model takes its mass and permittivity from the study in r²SCAN.", "The remaining notes are on the crystal's structure and ground state.", "r²SCAN puts Cu's and Ag's filled d levels too high, so such a compound's gap is typically 0.6 to 1.1 eV too narrow, and can close."], "values": {"host_band_gap_eV": 1.16, "stable_charges": [1, 0], "transition_levels": [{"charges": "+1/0", "above_valence_band_eV": 1.15, "below_conduction_band_eV": 0.02, "kind": "shallow donor"}]}, "structure": {"cell": {"a": 3.841, "c": 16.24}, "sites": [["Cu", "2a", 0, 0, 0], ["Ga", "4e", 0, 0, 0.3393], ["As", "2c", 0, 0.5, 0.25], ["S", "4f", 0, 0.5, 0.5782]], "relaxed_in": "r²SCAN", "starting_structure": "a calculated one, made by putting other elements into a structure from the Materials Project or the Crystallography Open Database and relaxing it with the learned potential PET-OMat"}, "ground_state": {"method": "r²SCAN", "program": "our DFT code", "energy_above_hull_meV_per_atom": 39, "magnetic_order": "none"}, "notes_on_the_results": {"notes": ["VASP then ran HSE06 on three of the defect's structures and on the perfect cell, with the atoms held. Those are the states that were stable in r²SCAN or might become so, and the hybrid hasn't tested any other charge. The valence-band top is the perfect cell's highest level, moved by r²SCAN's step from its k-point to the true top, and the gap of 1.2 eV is HSE06's by our DFT code.", "As the Fermi level rises through the gap, the defect's charge goes from +1 to 0. (+1/0) is shallow: no deeper state of its electron was found, and a hydrogen-like model with a calculated band mass of 0.14 free-electron masses binds it by roughly 0.016 eV. No negative state was found to be stable in the gap (though the crossing (+1/−1) lies only 0.34 eV inside the conduction band).", "Counting from the valence-band top, the study from r²SCAN's energies, in the same gap, has (+1/0) shallow, about 0.016 eV from the conduction-band bottom by a hydrogen-like model.", "At a charge of +1, it has 4 Ga at 2.42 to 2.45 Å, where As had 4 Ga at 2.41 Å."], "on_the_method": {"known_error": "This sort of defect wasn't checked systematically, but donors' levels deeper than 0.1 eV were 0.3 eV from measured ones on average, and anion vacancies' 0.5 eV."}}, "run_times": {"this_property": ["Our DFT code, r²SCAN single point (6 atoms, 72 k-points): 6 s on 4 vCPUs (AMD EPYC).", "Our DFT code, HSE06 single point (6 atoms, 147 k-points): 26 s on 16 vCPUs (AMD EPYC).", "Our DFT code, r²SCAN single point with band energies (6 atoms, 144 k-points, bands at 4 k-points): 7 s on 4 vCPUs (AMD EPYC).", "Our DFT code, r²SCAN DFPT permittivity and Born charges with their ground state (6 atoms, 64 k-points): 2.8 min on 4 vCPUs (AMD EPYC).", "Our DFT code, r²SCAN DFPT Γ-point phonons with their ground state (6 atoms, 64 k-points): 12 min on 4 vCPUs (AMD EPYC).", "pydefect, finite-size charge corrections, 27 runs: 2 to 3 s each on 4 vCPUs (AMD EPYC), summing to 59 s.", "Its runs, timed or not, include those on the perfect crystal, and the semilocal search for the defect's structures."]}}